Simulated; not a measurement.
{"material": "amorphous Hf₅₅Si₃₄Al₁₁ oxynitride with 50% N", "nominal_atomic_percent": {"Al": 4.3, "Hf": 21.52, "N": 30.44, "O": 30.44, "Si": 13.3}, "how_its_cells_were_made": "The learned potential PET-MAD-S 1.6 cooled 6 melts of about 100 atoms (starting temperature 4300 to 4500 K) at 94 to 99 K/ps, with its pressure corrected to DFT's, to 45% of their starting temperature, and then to 300 K in a few ps. VASP, in r²SCAN+rVV10 without spin, then relaxed each glass's atoms and volume at 0 K. Springs kept the hot anions from pairing. So fast a quench leaves more disorder than a real glass has, and the composition may really crystallise or unmix.", "cell": "Number 5 of 6. One cell's values scatter about the glass's.", "atoms_in_the_cell": {"Al": 4, "Hf": 21, "N": 30, "O": 29, "Si": 13}, "structure": {"method": "A learned potential's quench, last relaxed in r²SCAN+rVV10 by our DFT code.", "cubic_cell_side_angstrom": 10.566, "positions_angstrom": {"Al": [[6.59, 2.7, 9.57], [0.86, 2.34, 8.01], [8.89, 6.1, 7.97], [7.68, 1.89, 1.82]], "Hf": [[6.02, 4.81, 6.96], [5.48, 4.16, 2.23], [5.62, 10.38, 10.2], [3.18, 5.74, 4.63], [5.36, 7.2, 1.77], [6.78, 6.95, 4.7], [7.83, 5.1, 0.04], [9.89, 10.44, 6.71], [1.84, 10.11, 8.72], [3.16, 2.21, 10.53], [2.63, 2.34, 3.11], [7.8, 2.31, 4.8], [8.86, 0.58, 9.86], [10.39, 0.33, 3.33], [4.24, 7.62, 6.92], [6.41, 0.05, 6.62], [0.08, 3.28, 1.55], [2.8, 10.47, 5.55], [2.59, 9.86, 1.66], [1.94, 6.29, 1.89], [0.75, 7.75, 5.42]], "N": [[5.54, 5.5, 0.55], [7.84, 6.85, 1.29], [10.29, 6.11, 6.51], [8.23, 0.84, 6.14], [1.95, 6.16, 10.19], [1.23, 4.2, 8.03], [7.75, 5.74, 6.45], [6.16, 3.01, 5.82], [5.06, 1.73, 9.28], [1.45, 9.52, 6.78], [4.97, 6.13, 5.63], [9.0, 9.17, 0.19], [6.05, 8.29, 3.41], [2.46, 1.56, 8.52], [10.54, 7.12, 1.63], [3.59, 4.06, 9.65], [1.73, 7.06, 3.85], [10.53, 0.67, 8.61], [6.37, 4.36, 8.92], [3.34, 7.92, 1.1], [8.92, 6.51, 4.05], [9.25, 4.66, 1.73], [0.5, 2.37, 3.55], [1.25, 8.87, 10.29], [2.33, 6.56, 6.48], [3.96, 8.96, 5.17], [7.77, 7.23, 9.06], [9.29, 3.77, 5.15], [7.04, 10.02, 8.71], [6.34, 8.47, 6.66]], "O": [[4.36, 0.56, 7.01], [3.93, 3.2, 6.9], [4.1, 2.71, 1.72], [3.31, 8.41, 8.78], [0.44, 9.71, 1.91], [1.45, 4.31, 5.34], [10.27, 9.59, 4.8], [4.76, 6.16, 8.32], [8.52, 1.07, 3.25], [6.36, 5.63, 3.23], [6.69, 2.74, 3.08], [6.17, 8.52, 0.29], [6.98, 3.26, 0.71], [4.04, 3.85, 4.15], [3.65, 1.65, 4.8], [9.39, 1.74, 0.97], [1.91, 1.4, 1.43], [1.26, 3.38, 10.42], [3.91, 5.88, 2.68], [5.97, 0.16, 4.67], [3.52, 0.02, 10.54], [6.94, 0.69, 0.72], [1.79, 4.27, 2.35], [1.97, 0.19, 3.69], [9.02, 8.75, 7.28], [9.22, 4.99, 9.24], [4.3, 10.19, 2.65], [8.03, 2.05, 8.95], [0.55, 1.96, 6.23]], "Si": [[9.1, 5.45, 5.39], [4.01, 1.89, 7.95], [4.95, 5.08, 9.58], [7.49, 8.51, 7.96], [1.23, 5.29, 6.78], [2.56, 7.71, 10.11], [10.47, 8.58, 0.78], [9.17, 6.31, 2.29], [4.56, 2.87, 5.39], [1.98, 4.63, 9.52], [7.78, 8.01, 0.07], [5.1, 9.55, 3.95], [0.28, 3.11, 5.05]]}}, "density": {"method": "The volume that VASP's r²SCAN+rVV10 gave after the learned potential's quench.", "known_error": "It was 4% from the measured density (root mean square) in 45 oxide glasses and dense films.", "g_per_cm3": 7.19}, "thermal_conductivity": {"method": "Calculated by the harmonic theory of Allen and Feldman, in r²SCAN+rVV10 without spin, by our plane-wave PAW DFT code. That relaxed the cell's atoms again at its volume, to 0.003 eV/Å, and found its force constants by perturbation theory, at 500 eV and Γ. They were interpolated to 4×4×4 wavevectors, with the long-ranged forces of the Born charges. A mode's diffusivity sums its couplings to the others by the heat flux, and we gave that sum's delta function a Gaussian's standard deviation of 1.4 meV, which is four spacings of the lower half of the modes. The modes have Bose–Einstein statistics, and the structure is frozen at every temperature. Anharmonicity, the long free paths of sound waves, any electrons' heat and a film's interfaces are left out.", "known_error": "It usually reads low, and it failed its check on films. For about 55 bulk oxide glasses at room temperature, it gave a median 0.8 of the measured value, and 0.65 to 1.1 for eight in ten. About a quarter of those were measured as diffusivities, which we multiplied by our own heat capacities. For 19 oxide and nitride films the median was 0.8 too, but that range was 0.5 to 1.6, and it predicted the changes between one laboratory's films no better than assuming none. In–Zn and In–Ga–Zn oxides read 0.45 to 0.75, and no oxide of Hf or Zr could be checked. Other temperatures are nearly unchecked, and the cold values can be much lower still, as Si₃N₄'s was at 100 K.", "at_300_k_w_per_m_k": 0.706, "along_x_y_and_z_at_300_k_w_per_m_k": [0.666, 0.699, 0.751], "by_temperature_w_per_m_k": {"100 K": 0.316, "150 K": 0.448, "200 K": 0.555, "250 K": 0.64, "300 K": 0.706, "400 K": 0.793, "500 K": 0.846, "600 K": 0.879}}, "dielectric_response": {"method": "Perturbation theory in r²SCAN+rVV10 by our DFT code, on a shifted 2×2×2 mesh, with the ions' part from the harmonic modes at Γ. One soft mode can dominate that part in a cell.", "known_error": "These weren't themselves checked against measurements. In 356 oxide cells both constants were a median 2% above those of a method in VASP, whose static constant erred by about 25% against measured oxides. That one was 1.6 to 1.8 times too high for five of nine films with much La or Zr, and only 0.4 to 0.6 of the four highest measured constants, those of Nb₂O₅, SrTa₂O₆, LaLuO₃ and a bismuth borate.", "electronic_dielectric_constant": 4.73, "static_dielectric_constant": 15.5, "mean_born_charges_e": {"Al": 3.0, "Hf": 4.69, "N": -2.82, "O": -2.41, "Si": 3.39}}, "run_times": ["r²SCAN+rVV10 relaxation, perturbation theory with a field and Allen–Feldman sums in our DFT code (97 atoms): 599 s on 16 vCPUs (AMD EPYC)."]}